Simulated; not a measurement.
{"formula": "Ca2AsPO7", "space_group": "Cm", "property": "effective masses", "method": {"name": "r²SCAN without spin–orbit coupling or phonons, as the bare bands' conductivity masses, averaged over each edge's carriers at 300 K", "program": "The DFT code and BoltzTraP2 26.3.1", "known_error": "We have no test on bands as narrow as its holes', whose masses depend strongly on the functional, and whose real carriers often hop as small polarons, while in our tests the electrons' masses of 12 semiconductors were 8% off HSE06's."}, "notes": ["A carrier's mass is the harmonic mean over directions.", "The distance to the next band is the least at one k-point, among the states within 0.1 eV of the edge.", "Coordinates of k are in the reciprocal axes of the conventional cell.", "The remaining notes are on the crystal's structure and ground state.", "The gap in r²SCAN is typically 20 to 30% too narrow, by our tests."], "structure": {"cell": {"a": 6.946, "b": 9.217, "c": 4.781, "beta": 100.84}, "sites": [["Ca", "4b", 0, 0.1928, 0], ["As", "2a", 0.2847, 0, 0.5874], ["P", "2a", 0.7253, 0, 0.4142], ["O", "2a", 0.148, 0, 0.2635], ["O", "2a", 0.5294, 0, 0.5433], ["O", "2a", 0.8857, 0, 0.6808], ["O", "4b", 0.2276, 0.363, 0.2344], ["O", "4b", 0.2668, 0.1523, 0.7683]], "relaxed_in": "r²SCAN", "starting_structure": "a calculated one from the Open Quantum Materials Database"}, "values": {"electron_mass_mₑ": 0.59, "electron_masses_by_direction_mₑ": {"at 10° from [10−1]": 0.5, "along b": 0.64, "at 21° from the normal to the ab plane": 0.66}, "electron_density_of_states_mass_mₑ": 0.58, "effective_density_of_conduction_states_at_300_K_per_cm3": 1.1e+19, "conduction_bottom_at": "Γ", "distance_to_the_next_conduction_band_eV": 1.89, "hole_mass_mₑ": 4.9, "hole_masses_by_direction_mₑ": {"along b": 3.6, "at 3° from the normal to the ab plane": 3.6, "at 3° from a": 16}, "hole_density_of_states_mass_mₑ": 5.0, "effective_density_of_valence_states_at_300_K_per_cm3": 2.8e+20, "valence_top_at": "zone-boundary point k = (0, 0, 0.5)", "distance_to_the_next_valence_band_eV": 0.21}, "ground_state": {"method": "r²SCAN", "program": "dft", "energy_above_hull_meV_per_atom": 25, "magnetic_order": "none"}, "run_times": {"this_property": ["r²SCAN single point with band energies (11 atoms, 75 k-points, bands at 116 k-points): 26 s on 4 vCPUs (AMD EPYC).", "r²SCAN single point with band energies, 4 runs (11 atoms, 75 k-points): from 12 s (bands at 229 k-points) to 12 s (bands at 320 k-points) on 16 vCPUs (AMD EPYC), summing to 48 s.", "BoltzTraP2, band interpolation and Boltzmann transport (11 atoms, 4 bands, 447 irreducible k-points): 7 s on 4 vCPUs (AMD EPYC).", "Together these used 15 vCPU-minutes."]}}